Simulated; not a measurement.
{"formula": "U3Ni4Si4", "space_group": "Immm", "property": "surface energy and work function", "of": {"face": "(0 0 1)", "terminations": ["Ni, with Si at 1.06 Å beneath it as cut", "U, with Si at 1.09 Å beneath it as cut"]}, "method": {"name": "r²SCAN on a slab", "program": "dft", "known_error": "In our r²SCAN tests on four faces of Fe and Ni, work functions were 0.25 to 1.0 eV too low, and Fe's mean surface energy matched measurement; other magnets' are untested."}, "notes": ["The slab was started in the crystal's magnetic order, and no other was tried at the face.", "Its f electrons can settle in other orbitals than the crystal's, which isn't checked directly. In our tests that moved a metal's surface energy by about 0.1 J/m², and made an oxide's far too high.", "The surface stress is rough: in our test on one face of a metal, it went from 0.8 to 1.9 N/m with the mesh and the thickness.", "The moments are sizes, for each element's outermost atoms, however deep those lie. Each is within a sphere whose radius is about 0.4 of its atom's shortest bond, so a change in that bond at the face changes the value by that alone.", "The cut breaks 25.2 U–Ni (3.01 to 3.13 Å), 12.6 U–Si (3.00 to 3.04 Å) and 6.3 Ni–Si (2.30 Å) bonds per nm², for the two new faces together.", "The slab's two sides differ, so its energy and stress are their means, and any pair of numbers is in the order of the terminations.", "The slab is bare and stoichiometric. A learned potential (PET-OMat) chose its cut and starting positions, from which r²SCAN relaxed it, with its middle held. A reconstruction may have been missed, and no other thickness was tried.", "The values leave out spin–orbit coupling.", "The remaining notes are on the crystal's structure and ground state.", "A partly filled 5f shell has several states in r²SCAN, and a calculation can end in one that is up to 0.1 eV per atom above the lowest, with another gap and another ranking of the magnetic orders. In our tests, r²SCAN's volumes for metals with moments on uranium ran from 4% too small to 7% too large.", "DFT can miss strong correlation in the 5f bands of uranium, so the real states at the Fermi level may be quite different.", "r²SCAN can give a metal moments that are too large, or that the real one lacks, and can choose the wrong order."], "caution": "Some of these results are doubtful; see the notes after them.", "structure": {"cell": {"a": 3.981, "b": 3.995, "c": 22.959}, "sites": [["U", "2a", 0, 0, 0], ["U", "4j", 0.5, 0, 0.3497], ["Ni", "4i", 0, 0, 0.2493], ["Ni", "4j", 0.5, 0, 0.0978], ["Si", "4i", 0, 0, 0.4485], ["Si", "4j", 0.5, 0, 0.1979]], "relaxed_in": "r²SCAN", "starting_structure": "a calculated one from the Materials Project", "slab": {"atoms": 44, "thickness_A": 11.5, "surface_cell": {"a": 7.99, "b": 8.91, "gamma": 63.4}}}, "values": {"mean_surface_energy_J_per_m2": 1.8, "work_function_eV": [4.27, 2.53], "mean_tensile_surface_stress_averaged_over_directions_N_per_m": 0.2, "outer_atoms_move_out_from_slab_middle_A": [{"Ni": -0.36}, {"U": -0.15}], "moment_within_spheres_of_topmost_atoms_μB": [{"U": {"least": 1.58, "greatest": 2.25}}, {"U": 2.46}], "their_moment_within_spheres_in_the_crystal_μB": [{"U": 2.12}, {"U": 2.07}]}, "ground_state": {"method": "r²SCAN", "program": "dft", "energy_above_hull_meV_per_atom": 36, "magnetic_order": "antiferromagnetic"}, "notes_on_the_results": {"notes": ["Those differ slightly, which adds to the error of any difference between the runs, and can by itself fail a check.", "Relaxing doubles the face's cell.", "The remaining notes are on the crystal's structure and ground state.", "The ground state's moments on uranium are the spins alone, without the orbital moments that spin–orbit coupling brings. The real moments on uranium, and their order, may be quite different, and in many such metals they vanish.", "In its magnetic order, a distortion shifts atoms by up to 0.06 Å, which is averaged out in the structure that is given."]}, "run_times": {"this_property": ["The learned potential PET-OMat, first guess at the structure, which DFT may not use (22 atoms): 10 s on 4 vCPUs (AMD EPYC).", "The learned potential PET-OMat, screening and relaxations of candidate slabs, 4 runs: from 40 s (at most 96 atoms, 1 face) to 4.3 min (at most 96 atoms, 10 faces) on 16 vCPUs, summing to 10 min.", "r²SCAN relaxation in a fixed cell, with its SCF unconverged, 2 runs (66 atoms, 20 k-points, spin-polarised, cell with vacuum): 1.8 to 4.4 h each on 16 vCPUs (Intel Xeon).", "r²SCAN relaxation in a fixed cell, out of memory (66 atoms, 20 k-points, spin-polarised, cell with vacuum): 3 s on 32 vCPUs (Intel Xeon).", "r²SCAN relaxation in a fixed cell, 3 runs (spin-polarised, cell with vacuum): from 15 min (44 atoms, 25 k-points, 6 steps) to 26 min (66 atoms, 20 k-points, 6 steps) on 16 vCPUs, summing to 59 min.", "r²SCAN single point, with its SCF unconverged (44 atoms, 49 k-points, spin-polarised, cell with vacuum): 60 min on 16 vCPUs (Intel Xeon).", "r²SCAN single point (44 atoms, 49 k-points, spin-polarised, cell with vacuum): 2.8 h on 32 vCPUs (Intel Xeon).", "r²SCAN single point, 4 runs (spin-polarised): from 3.4 min (44 atoms, 294 k-points) to 42 min (66 atoms, 35 k-points, cell with vacuum) on 16 vCPUs, summing to 68 min.", "Together these used 240 vCPU-hours.", "These runs were for 4 cuts of its faces together."]}}